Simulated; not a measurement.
{"material": "amorphous SiO₂/largely crystalline HfO₂ with an oxide layer of 50% Nb and 50% Tm", "family": "dipole layers between amorphous silica and largely crystalline hafnia", "design": {"dopant": "Tm", "codopant": "Nb", "share": 50}, "added_cations_1e14_per_cm2": {"Nb": 3.63, "Tm": 3.63}, "method": "Learned potentials made this structure. NEP89 quenched the two films, and PET-MAD relaxed them, and then, with every mass set to 25 u, melted the middle of the stack at 5000 K, held it at 3200 K for 4.5 ps, cooled it to 1400 K in 9 ps and then to 100 K, and relaxed it. r²SCAN in our DFT code at 500 eV (PAW, Γ point, dipole correction) then relaxed it for up to 12 steps, towards 0.12 eV/Å. Atoms tagged 0 stayed where the potentials put them, and those tagged 2 moved as one body. The undoped stacks' and crystalline oxides' values were calculated beforehand in our DFT code, with the same PAW files. A threshold shift is the vacuum step of a blank, which is the same stack with a layer of HfO₂, less this stack's. The learned potential is poor for open 4f shells, so it melted Lu in place of Tm, and only the DFT relaxation tells the two apart. There Tm is trivalent, with its 4f electrons held in the core, so their levels are left out of the gap.", "check_against_measurements": "This method missed its check: for six elements, differences between mean shifts were 0.32 V off, where 0.25 was allowed and predicting no change gives 0.44. That supports a large change's direction, and not its size. The other quantities are unchecked. No measured shift was compared for Nb. No measured shift was compared for Tm.", "limits": "There is no silicon channel, gate metal or fixed charge, and the layer was put at the interface by hand. The potentials have no explicit long-range electrostatics. PET-MAD's energies favour large dipoles more than r²SCAN's do, so it probably exaggerates differences between layers. The slab's free faces can set its gap. The melt's height is fixed by an assumed volume for each oxide, which the added thickness mostly repeats.", "note": "This is one small glass. Its step scatters from glass to glass by 0.6 to 1.2 V, depending on the layer, so only the mean of many is a prediction. A state's shares are as our DFT code divides it among the atoms, and another division would give other shares.", "caution": "Some of these results are doubtful; see the notes after them.", "zero_of_the_shifts": "The blank only adds HfO₂ to HfO₂, which should shift nothing, yet its vacuum step lies 0.26 ± 0.05 V from that of the stack with no layer, for an unknown cause. So the zero of these shifts is unsure by about that much, and those from the blank were mostly more negative than the measured ones. This layer's mean shift is negative from the blank and positive from the stack with no layer, so the calculation doesn't show which way it moves a threshold.", "threshold_shift_of_all_cells_V": {"mean": -0.153, "standard_error": 0.073, "cells": 128, "mean_from_the_stack_with_no_layer": 0.112}, "r2SCAN": {"vacuum_step_hafnia_less_silica_eV": -2.628, "slab_gap_eV": 2.2, "highest_filled_state_shares": {"Si": 0.03, "O": 0.96, "Hf": 0.0, "Tm": 0.01, "Nb": 0.0}, "lowest_empty_state_shares": {"Si": 0.0, "O": 0.31, "Hf": 0.04, "Tm": 0.01, "Nb": 0.64}, "threshold_shift_V": 1.224, "largest_force_left_eV_per_angstrom": 0.942, "dopants": {"Nb": {"effective_coordination_number": 4.4, "oxygen_bond_angstrom": 1.908, "share_of_its_oxygens_on_Si": 0.28, "share_of_its_oxygens_on_Hf": 0.67}, "Tm": {"effective_coordination_number": 5.36, "oxygen_bond_angstrom": 2.205, "share_of_its_oxygens_on_Si": 0.4, "share_of_its_oxygens_on_Hf": 0.65}}, "Si_O_Si_bridges": 42, "oxygens_on_one_Si": 13, "O_O_bonds": 0}, "structure_from_the_learned_potentials": {"cell_angstrom": [10.5, 10.5, 29.0], "elements": "Si O Si O O Si Si O Si O O O O Si O Si O O O O Si O Si O O Si Si Si O O O O Si O O Si O O O Si O O O Si O Si O O O O O O O Si Si O O O O O O O Si Si Si O Si O O Si O O O Hf O O O Hf Hf O Hf O O O O O O O O O O Hf O O O Hf O O O Hf O O O O O Hf O O O Hf O Hf O Hf Hf O Hf O O O O O Hf Hf O Hf Hf O O O Hf O Hf Hf O O Hf O O O Hf O Hf Hf Tm Tm O O O Nb O O O O Nb Tm O O O O Nb O O O O O Tm Nb", "tags": "000011000110111111111010000111101010110101001101010011001110000000001100122111212212122122211111112122112221221221221211122211112212211221222111111111111111111111111111", "positions_angstrom": [[4.75, 7.036, 8.5], [2.42, 5.132, 5.754], [0.911, 1.338, 6.019], [9.968, 1.146, 5.25], [8.307, 1.074, 11.827], [7.176, 5.52, 9.162], [4.015, 5.354, 6.132], [6.361, 6.863, 8.71], [9.177, 10.267, 5.683], [10.154, 8.114, 9.657], [6.22, 0.186, 12.601], [8.077, 5.046, 7.853], [2.409, 1.77, 10.644], [5.747, 0.47, 14.07], [6.194, 4.393, 9.695], [9.972, 8.402, 11.256], [3.253, 4.655, 10.073], [8.454, 8.177, 11.763], [4.87, 1.764, 11.279], [2.102, 8.657, 9.491], [1.874, 4.709, 9.282], [4.184, 5.686, 7.741], [3.221, 8.405, 10.638], [8.884, 2.545, 7.965], [4.571, 6.675, 5.344], [6.017, 2.934, 6.107], [1.333, 4.062, 6.348], [6.707, 1.416, 11.514], [0.405, 7.46, 12.185], [2.258, 3.568, 12.635], [3.604, 9.904, 11.122], [9.097, 10.41, 7.323], [1.441, 2.855, 11.394], [2.568, 8.235, 5.363], [4.222, 1.027, 14.231], [8.727, 3.839, 6.992], [10.402, 9.9, 11.726], [6.795, 1.158, 9.826], [7.56, 3.459, 5.902], [7.665, 6.771, 11.905], [10.188, 4.301, 6.355], [6.705, 2.905, 12.266], [1.618, 2.688, 5.513], [0.97, 7.788, 8.716], [1.339, 6.215, 8.903], [9.786, 0.851, 11.341], [4.386, 8.223, 7.44], [0.205, 2.013, 12.003], [6.209, 0.022, 7.359], [9.84, 0.83, 9.735], [0.701, 8.116, 7.181], [10.209, 9.089, 5.163], [0.849, 3.919, 10.319], [3.76, 0.896, 10.474], [6.171, 10.5, 5.729], [0.667, 1.459, 7.619], [7.986, 6.012, 10.503], [4.337, 0.802, 8.966], [4.346, 7.516, 9.942], [5.818, 1.536, 5.268], [7.659, 10.104, 5.153], [1.819, 3.884, 7.869], [4.148, 8.184, 5.817], [5.887, 1.155, 8.469], [1.2, 8.951, 5.877], [4.926, 4.071, 5.715], [9.696, 1.158, 8.209], [5.078, 9.391, 5.228], [7.991, 5.824, 13.161], [2.151, 4.314, 14.103], [1.77, 10.483, 5.889], [5.759, 2.565, 7.678], [1.131, 7.74, 20.099], [4.223, 2.468, 23.422], [0.223, 9.471, 21.834], [8.884, 6.996, 16.602], [1.319, 4.403, 20.115], [0.278, 9.621, 19.72], [6.889, 7.718, 22.32], [0.571, 7.129, 15.245], [4.226, 5.966, 23.421], [3.08, 0.718, 23.844], [3.368, 5.588, 17.029], [5.522, 7.716, 23.792], [8.782, 6.144, 19.358], [0.225, 5.97, 21.834], [5.474, 9.47, 21.836], [6.31, 4.142, 19.92], [0.27, 4.217, 23.789], [7.999, 2.468, 22.031], [8.002, 5.968, 22.029], [3.242, 9.935, 15.2], [4.676, 7.787, 18.731], [9.507, 0.776, 19.71], [6.342, 6.03, 17.828], [5.433, 5.997, 19.767], [3.639, 8.471, 13.936], [4.257, 0.431, 19.423], [8.33, 4.218, 23.842], [7.964, 7.52, 18.242], [5.471, 2.469, 21.835], [3.082, 7.719, 23.843], [6.263, 2.302, 17.762], [6.738, 7.752, 20.168], [0.22, 2.467, 21.831], [9.475, 2.467, 23.419], [3.079, 4.218, 23.847], [6.657, 0.701, 20.165], [5.521, 4.217, 23.791], [9.478, 9.467, 23.422], [3.038, 7.417, 11.932], [9.474, 5.967, 23.419], [0.273, 0.719, 23.791], [2.397, 4.328, 18.393], [1.638, 4.218, 22.318], [2.752, 9.469, 22.032], [2.52, 0.966, 18.436], [5.474, 5.967, 21.834], [8.819, 1.175, 16.985], [8.518, 4.286, 15.894], [1.111, 2.499, 18.062], [8.332, 0.72, 23.846], [4.225, 9.468, 23.421], [6.888, 0.718, 22.321], [2.715, 5.888, 13.932], [0.172, 6.018, 19.742], [1.668, 7.685, 13.629], [2.946, 3.512, 15.244], [2.749, 2.469, 22.033], [2.752, 5.967, 22.032], [5.454, 2.249, 19.613], [5.522, 0.72, 23.793], [1.638, 0.717, 22.317], [7.146, 4.135, 17.335], [6.792, 9.441, 17.871], [8.0, 9.468, 22.038], [1.64, 7.718, 22.318], [1.091, 10.109, 17.84], [8.331, 7.715, 23.846], [0.272, 7.719, 23.79], [6.888, 4.218, 22.318], [3.713, 2.768, 18.425], [5.623, 9.488, 19.659], [10.162, 5.486, 15.99], [4.542, 2.491, 15.994], [10.437, 8.854, 16.332], [1.665, 0.523, 20.211], [3.535, 0.677, 16.749], [9.49, 8.753, 18.442], [9.75, 1.992, 18.39], [5.096, 4.982, 13.061], [0.678, 5.427, 17.773], [5.932, 4.081, 15.78], [3.706, 5.246, 19.56], [4.43, 7.024, 16.865], [4.866, 3.916, 11.138], [6.694, 1.496, 15.013], [0.616, 4.461, 14.599], [3.268, 8.374, 16.54], [6.079, 7.3, 12.234], [7.34, 0.046, 16.33], [5.257, 6.864, 15.145], [8.546, 9.547, 15.527], [1.356, 9.541, 14.746], [8.766, 3.481, 18.606], [5.772, 9.781, 15.238], [7.114, 4.122, 13.923], [4.636, 6.788, 13.291]]}, "structure_after_r2SCAN": {"cell_angstrom": [10.5, 10.5, 29.0], "elements": "Si O Si O O Si Si O Si O O O O Si O Si O O O O Si O Si O O Si Si Si O O O O Si O O Si O O O Si O O O Si O Si O O O O O O O Si Si O O O O O O O Si Si Si O Si O O Si O O O Hf O O O Hf Hf O Hf O O O O O O O O O O Hf O O O Hf O O O Hf O O O O O Hf O O O Hf O Hf O Hf Hf O Hf O O O O O Hf Hf O Hf Hf O O O Hf O Hf Hf O O Hf O O O Hf O Hf Hf Tm Tm O O O Nb O O O O Nb Tm O O O O Nb O O O O O Tm Nb", "tags": "000011000110111111111010000111101010110101001101010011001110000000001100122111212212122122211111112122112221221221221211122211112212211221222111111111111111111111111111", "positions_angstrom": [[4.75, 7.036, 8.5], [2.42, 5.132, 5.754], [0.911, 1.338, 6.019], [9.968, 1.146, 5.25], [8.297, 1.075, 11.838], [7.146, 5.492, 9.148], [4.015, 5.354, 6.132], [6.361, 6.863, 8.71], [9.177, 10.267, 5.683], [10.072, 8.132, 9.538], [6.148, 0.251, 12.497], [8.077, 5.046, 7.853], [2.435, 1.861, 10.594], [5.455, 0.798, 13.795], [6.086, 4.399, 9.594], [9.823, 8.323, 11.121], [3.157, 4.761, 10.112], [8.322, 8.112, 11.707], [4.876, 1.775, 11.173], [2.073, 8.712, 9.437], [1.799, 4.71, 9.284], [4.184, 5.686, 7.741], [3.195, 8.466, 10.56], [8.884, 2.545, 7.965], [4.571, 6.675, 5.344], [6.017, 2.934, 6.107], [1.333, 4.062, 6.348], [6.73, 1.467, 11.429], [0.239, 7.287, 11.941], [2.132, 3.523, 12.709], [3.505, 9.957, 11.127], [9.097, 10.41, 7.323], [1.396, 2.838, 11.392], [2.568, 8.235, 5.363], [3.93, 1.373, 13.786], [8.727, 3.839, 6.992], [10.289, 9.786, 11.682], [6.84, 1.178, 9.784], [7.56, 3.459, 5.902], [7.606, 6.685, 11.966], [10.188, 4.301, 6.355], [6.677, 2.973, 12.141], [1.618, 2.688, 5.513], [0.97, 7.788, 8.716], [1.281, 6.219, 8.924], [9.756, 0.787, 11.329], [4.386, 8.223, 7.44], [0.259, 1.865, 12.0], [6.209, 0.022, 7.359], [9.836, 0.816, 9.735], [0.701, 8.116, 7.181], [10.209, 9.089, 5.163], [0.785, 3.896, 10.326], [3.736, 0.919, 10.419], [6.171, 10.5, 5.729], [0.667, 1.459, 7.619], [7.895, 5.843, 10.609], [4.34, 0.752, 8.939], [4.386, 7.635, 9.919], [5.818, 1.536, 5.268], [7.659, 10.104, 5.153], [1.819, 3.884, 7.869], [4.148, 8.184, 5.817], [5.887, 1.155, 8.469], [1.2, 8.951, 5.877], [4.926, 4.071, 5.715], [9.696, 1.158, 8.209], [5.078, 9.391, 5.228], [8.01, 5.87, 13.369], [1.747, 4.455, 14.008], [1.77, 10.483, 5.889], [5.759, 2.565, 7.678], [0.584, 7.7, 19.602], [3.575, 2.515, 22.852], [-0.425, 9.518, 21.264], [8.175, 7.343, 15.799], [0.663, 4.578, 19.43], [-0.226, 9.56, 19.168], [6.241, 7.765, 21.749], [0.196, 7.303, 14.903], [3.578, 6.014, 22.851], [2.432, 0.766, 23.274], [2.504, 6.221, 16.558], [4.874, 7.763, 23.222], [7.994, 5.923, 18.363], [-0.423, 6.017, 21.264], [4.826, 9.517, 21.265], [5.683, 4.231, 19.291], [-0.378, 4.265, 23.218], [7.351, 2.515, 21.46], [7.354, 6.015, 21.458], [2.913, 10.194, 14.65], [3.919, 7.908, 18.474], [8.826, 0.505, 19.283], [5.647, 6.285, 17.39], [4.714, 6.106, 19.229], [3.383, 8.493, 13.736], [3.662, 0.485, 18.8], [7.682, 4.265, 23.272], [7.33, 7.626, 17.522], [4.823, 2.516, 21.265], [2.434, 7.766, 23.273], [5.821, 2.19, 17.356], [6.181, 7.818, 19.629], [-0.428, 2.514, 21.261], [8.827, 2.514, 22.848], [2.431, 4.266, 23.276], [6.018, 0.772, 19.679], [4.873, 4.264, 23.221], [8.83, 9.514, 22.852], [2.891, 7.406, 11.762], [8.826, 6.014, 22.849], [-0.375, 0.766, 23.221], [1.737, 4.482, 17.574], [0.99, 4.265, 21.748], [2.104, 9.516, 21.462], [1.921, 1.076, 17.87], [4.826, 6.014, 21.264], [8.383, 1.532, 16.806], [8.059, 4.346, 15.808], [0.538, 2.606, 17.65], [7.684, 0.767, 23.276], [3.577, 9.515, 22.85], [6.24, 0.765, 21.75], [2.442, 5.94, 13.762], [-0.552, 6.081, 19.022], [1.426, 7.734, 13.391], [2.275, 3.876, 15.482], [2.101, 2.516, 21.463], [2.104, 6.014, 21.462], [4.794, 2.294, 19.084], [4.874, 0.767, 23.223], [0.99, 0.764, 21.746], [6.764, 4.338, 17.326], [6.292, 9.546, 17.46], [7.352, 9.516, 21.468], [0.992, 7.765, 21.747], [0.498, 10.171, 17.333], [7.683, 7.762, 23.275], [-0.376, 7.766, 23.22], [6.239, 4.265, 21.747], [3.168, 2.866, 17.868], [5.044, 9.548, 19.159], [9.388, 5.759, 15.158], [4.072, 2.69, 15.725], [9.931, 9.07, 15.773], [1.012, 0.633, 19.662], [2.681, 1.045, 16.068], [9.107, 8.402, 17.999], [9.28, 2.052, 18.357], [4.852, 4.917, 13.035], [-0.054, 5.549, 17.099], [5.495, 4.25, 15.766], [3.09, 5.242, 18.839], [3.856, 7.359, 16.52], [4.785, 3.907, 11.053], [6.339, 1.883, 14.706], [0.14, 4.637, 14.11], [3.066, 8.97, 16.283], [6.004, 7.14, 12.238], [6.852, 0.497, 16.177], [4.927, 6.97, 14.928], [8.051, 10.049, 15.284], [1.05, 9.637, 14.287], [8.174, 3.415, 18.688], [5.3, 10.23, 15.048], [6.752, 4.089, 13.942], [4.397, 6.768, 13.13]]}, "notes_on_the_results": {"known_limit": "Where our DFT code holds a lanthanide's 4f shell in the core, it uses pslibrary's PAW files with an added f projector. That projector was set by agreement with VASP, so a repeat in VASP isn't wholly independent. "}, "run_times": ["melt and quench of 2 cells with the learned potential PET-MAD, 64 runs (168 atoms): 2,195 to 6,364 s each on 4 vCPUs (AMD EPYC, Intel Xeon).", "r²SCAN relaxation in our DFT code, 128 runs (168 atoms): 156 to 834 s each on 16 vCPUs (AMD EPYC, Intel Xeon).", "HSE06 single point in our DFT code, 4 runs (168 atoms): 662 to 961 s each on 16 vCPUs (AMD EPYC)."]}